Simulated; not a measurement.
{"formula": "MgZn2Te3", "space_group": "Cc", "property": "point defect", "of": {"defect": "Zn on Mg's site"}, "method": {"name": "HSE06 supercell at one k-point, with the atoms held where r²SCAN+rVV10 left them after a search in PBEsol, and corrected for its size", "program": "VASP 6.6.1, with our DFT code for the band gap and the permittivities, and pydefect 0.10.1 for the correction", "known_error": "This sort of defect wasn't checked systematically, but donors' levels deeper than 0.1 eV were 0.3 eV from measured ones on average, and anion vacancies' 0.5 eV."}, "notes": ["Charges from +2 to −2 were calculated, in a supercell of 48 atoms whose images lie 11.6 Å apart. There, at one mean-value k-point, away from Γ, VASP relaxed 13 defect structures with PBEsol, and then, with r²SCAN+rVV10, the best at each charge that the defect held. A relaxation stops, often at its first step in the second functional, once it is predicted to gain under 4 meV more in the first or 8 meV in the second, and that gain is counted. One that runs out of steps may have up to 50 meV left. The size correction (after Kumagai and Oba) uses a static permittivity of 9.2 to 9.3 by axis.", "An electron that might trap itself beside it wasn't sought. Only the nearest neighbours are listed, so longer bonds may be left out.", "The remaining notes are on the crystal's structure and ground state.", "The gap in r²SCAN+rVV10 is typically 20 to 30% too narrow, by our tests.", "With spin–orbit coupling a gap in r²SCAN+rVV10 is usually too narrow, so it needn't be nearer the real one than the gap without."], "caution": "Some of these results are doubtful; see the notes after them.", "values": {"host_band_gap_eV": 2.59, "stable_charges": [0], "transition_levels": []}, "structure": {"cell": {"a": 7.594, "b": 13.187, "c": 7.57, "beta": 109.24}, "sites": [["Mg", "4a", 0, 0.0854, 0], ["Zn", "4a", 0.0005, 0.2537, 0.4993], ["Zn", "4a", 0.0011, 0.417, -0.0005], ["Te", "4a", 0.3681, 0.4094, 0.1139], ["Te", "4a", 0.3702, 0.2424, 0.6284], ["Te", "4a", 0.3875, 0.082, 0.1295]], "relaxed_in": "r²SCAN+rVV10", "starting_structure": "a calculated one from the Alexandria database"}, "ground_state": {"method": "r²SCAN+rVV10", "program": "our DFT code", "energy_above_hull_meV_per_atom": 15, "magnetic_order": "none"}, "notes_on_the_results": {"notes": ["VASP then ran HSE06 on one of the defect's structures and on the perfect cell, with the atoms held. Those are the states that were stable in r²SCAN or might become so, and the hybrid hasn't tested any other charge. The valence-band top is the perfect cell's highest level, moved by r²SCAN's step from its k-point to the true top, and the gap of 2.6 eV is HSE06's by our DFT code. These values leave out spin–orbit coupling, which narrows the ground state's gap by 0.25 eV.", "The defect is neutral at every Fermi level, with no level found in the gap. No positive state was found to be stable in the gap. No negative state was found to be stable in the gap.", "Counting from the valence-band top, the study from r²SCAN+rVV10's energies, in the same gap, has no level in the gap.", "At a charge of 0, it has 4 Te at 2.65 Å, where Mg had 4 Te at 2.77 Å.", "HSE06 often makes so wide a gap too narrow, by a few tenths of an eV or, in the widest, by over 2 eV, so levels may lie further from one edge or both than is given, and one just inside the true gap may be missed."]}, "run_times": {"this_property": ["Our DFT code, r²SCAN single point, 2 runs (12 atoms): 14 s (3×3×3 k-mesh) and 23 s (5×5×5 k-mesh) on 4 vCPUs.", "Our DFT code, r²SCAN single point with band energies, 3 runs (12 atoms): from 13 s (3×3×3 k-mesh, bands at 5 k-points) to 76 s (4×4×4 k-mesh, bands at 4 k-points) on 4 vCPUs, summing to 1.9 min.", "Our DFT code, HSE06 single point with band energies (12 atoms, 3×3×3 k-mesh, bands at 3 k-points): 2.2 min on 16 vCPUs (AMD EPYC).", "Our DFT code, r²SCAN DFPT Γ-point phonons, permittivity and Born charges with their ground state (12 atoms, 36 k-points, 6×6×6 k-mesh for the density and further k-points of its own for the field's response): 9 s on one H100 GPU.", "pydefect, finite-size charge corrections, 11 runs: 2 to 3 s each on 4 vCPUs (AMD EPYC), summing to 23 s.", "Its runs, timed or not, include those on the perfect crystal, and the semilocal search for the defect's structures."]}}